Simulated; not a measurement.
{"property": "capture of carriers at a defect's level", "host": "4H-SiC", "formula": "SiC", "space_group": "P6_3mc", "defect": "B on a site of Si next to B on a site of Si", "symbol": "B_Si–B_Si", "level": "(-1/-2)", "lies_on": "the hexagonal site of Si and the hexagonal site of Si", "series": ["Capture at the levels of B_Si–B_Si in 4H-SiC", "Capture at the (-1/-2) level of B_Si in 4H-SiC, alone and with a neighbouring defect"], "method": "Every value is calculated by DFT, and not measured, in our plane-wave PAW DFT code. Each is under its method's name: the screened hybrid HSE06; DD-r²SCAN, which is r²SCAN with a share of 1/ε∞ = 0.151 of unscreened exact exchange; the middle-range hybrid HISS; or plain r²SCAN, whose gap is too narrow. The cell has 160 sites, on r²SCAN's lattice, with a shifted 2×2×2 k-mesh and smooth cutoffs centred on 390 eV (HSE06, DD-r²SCAN, HISS and r²SCAN). Each charge's start came from a search of many sites, shapes and spins in r²SCAN and HSE06, on an earlier build. HSE06 relaxed those starts. To find two states that a downhill path joins, one charge's structure is then given the other charge and relaxed. Each method relaxed both states at those spins, and followed each along the line through the minima, with closed shells kept unpolarised. Lower electronic states were searched for at both minima's structures, and not at the other points. The points take a looser SCF tolerance than the default, which moved a test's energy by under 0.2 meV. Where the carrier leaves its orbital on the defect, the difference of the two curves is extended as a straight line. Levels have Kumagai and Oba's correction (Phys. Rev. B 89, 195205), and count from that method's own band edges. The ions beyond the cell are added, as a second vibration that a point charge displaces, to the relaxation energies, Huang–Rhys factors, light, barriers and cross-sections. Cross-sections follow Alkauskas, Yan and Van de Walle (Phys. Rev. B 90, 075202), on each method's anharmonic curves. All take HSE06's electron–phonon coupling with the bands within 26 meV of the edge, uncorrected for the cell's charge, and a point charge's Sommerfeld factor at HSE06's harmonic mean mass. That analysis is by our own code. There is no spin–orbit coupling, dispersion term, vibrational entropy or narrowing of the gap by vibrations.", "lab_check": {"result": "This kind missed most of the marks that were set before it was compared with measurements. Only its levels passed. The figures are HSE06's, mostly for Si, Ge and GaN, and no gate oxide or silicon nitride was checked.", "levels": "Passed in HSE06 and DD-r²SCAN, and missed in the other two. 55 of 57 were found, and missed by 0.13 eV on average (10% of the gap), and by up to 0.67. DD-r²SCAN's missed by 0.13, HISS's by 0.18 and r²SCAN's by 0.28. Differences within a host missed by 0.14 eV, which is 90% of their mean size, though those over 0.2 eV had the right sign in 93% of pairs. The only three in oxides (Ga₂O₃ and ZnO) were all about 0.4 eV too shallow (34 to 71% of their depth). HSE06's gaps of GaN and AlN are 8% too narrow, and the other hybrids' 5 to 16% too wide. Oxides' gaps may be further off.", "relaxation_energies": "Missed. 20 were too large by 0.17 eV on average (53% of the measured mean), as an offset and not a factor, and the other hybrids' were larger still. In GaN about 0.07 eV of that comes from how the measured ones are defined. Changes within a host were good to 28%, and those over 0.1 eV had the right sign in 96% of pairs. Ten phonon energies were 37% too low, largely as they leave out the ions beyond the cell.", "light": "Missed. All 16 energies were too low, by 0.45 eV on average (17%; DD-r²SCAN's missed by 12% and HISS's by 11%) and by up to 1.3 in ZnO, though changes over 0.2 eV within a host all had the right sign. Ten widths in GaN were within 11% on average, but their order was unreliable.", "cross_sections": "Missed badly. 30 of 44 got a value. The 16 that release under three times their relaxation energy were off by a median factor of 10, and by up to 10⁵. The other 14 were off by a median factor of about 6,000, and by up to 10¹⁰ or more, nearly all too low, as were all 7 at attractive centres.", "barriers": "Missed. The cross-sections' own had a value for only 11, which missed by 0.02 eV on average, or as much as their size. Of the 16 classical barriers on the curves, 8 were under 0.1 eV, and the rest were 0.12 to 2.3 eV. So a high barrier or a small cross-section here doesn't show that the real capture is slow."}, "known_error": "A random sample, of 69 levels of 25 defects, was repeated in HSE06 in a cell about twice as large, at one k-point. In gaps over 2 eV the levels moved by 0.3% of the gap on average, the relaxation energies by 1.5% of their mean and the barriers by 5% of theirs. In narrower gaps those were 1.3%, 7% and 27%, the last mostly in a few cases. Cross-sections typically moved under twofold, but at worst by over 10⁵ (in Ge). By the later, fuller set of those repeats, about one in nine distances between the minima, and one in seven Huang–Rhys factors, moved by 10% or more. Searching 26 crossings in all coordinates changed their barriers by about 20% of their mean, and lowered 5 by over 0.1 eV. In a small cell, VASP's HSE06 repeated 172 sums of the two relaxation energies to 0.3% of their mean in the wider gaps, and to 0.5% in the narrower. In one more it ended in another electronic state, and was 55% higher. A barrier that rests on an extended curve is rough. Searching 61 defects again, with three times the random moves, found a lower state at 7 of their 183 stable charges (4%).", "definitions": "Q is the mass-weighted distance along the straight line from the higher charge's minimum (x = 0) to the lower's (x = 1). A charge's relaxation energy is its energy at the other's structure above its own minimum. Its phonon energy is from the cell's curvature along Q about that minimum, and its Huang–Rhys factor counts the phonons in its relaxation. A barrier on the curves is the least classical energy at which the two states meet, with the carrier at its band's edge. Tunnelling or a crossing off the line can make a real activation energy far lower, and a repulsive centre's field adds to it. Marcus's is (released − λ)²/4λ, for the mean relaxation energy λ, where the two are within twofold. A capture is inverted if it releases more than the final charge's relaxation energy. Light's energies are vertical ones, between the level and that band's edge. They're given where they lie in the gap and both charges keep the carrier on the defect, and don't show that it glows. A width is at half height, for a Gaussian. It takes one vibration along the line for all those in the cell, and so is narrower than they would give wherever soft and stiff ones both take part. A cross-section is for direct capture by many phonons alone, into one final structure, and is the coefficient over √(3kT/m), with the density-of-states mass. It leaves out capture through excited or hydrogen-like states, other vibrations, Auger capture and light, so a real one can be far larger. The carrier is taken to be in its band, though many oxides trap holes by themselves. A host's atom between the sites, with an empty site beside it, has sometimes just swung aside by about 1 Å, with its bonds whole. A small v is a vacancy.", "notes_with_values_in_HSE06_unless_they_name_another_method": ["Some of these results are doubtful; see the notes after them."], "band_gap_eV": {"HSE06": 3.14, "DD-r²SCAN": 3.5, "HISS": 3.68, "r²SCAN": 2.61}, "level_above_valence_band_eV": {"HSE06": 1.12, "DD-r²SCAN": 1.34, "HISS": 1.52, "r²SCAN": 0.82}, "distance_between_the_minima_u½Å": {"HSE06": 2.0, "DD-r²SCAN": 2.05, "HISS": 2.17, "r²SCAN": 1.91}, "longest_move_of_an_atom_Å": {"HSE06": 0.4, "DD-r²SCAN": 0.42, "HISS": 0.44, "r²SCAN": 0.39}, "part_of_each_relaxation_energy_from_ions_beyond_the_cell_eV": 0.09, "states": [{"charge": -1, "net_spin_μB": 1, "structure_in_HSE06": "One B lies on a 4-fold site of Si, with 4 C at 1.67 to 1.79 Å. One B lies 0.37 Å from a 4-fold site of Si, with 3 C at 1.65 to 1.66 Å. Those two atoms are 3.40 Å apart.", "relaxation_is_a_rough_one_from_an_extended_curve_in": "r²SCAN", "relaxation_energy_eV": {"HSE06": 0.62, "DD-r²SCAN": 0.7, "HISS": 0.99, "r²SCAN": 0.68}, "phonon_energy_meV": {"HSE06": 46, "DD-r²SCAN": 48, "HISS": 51, "r²SCAN": 44}, "Huang_Rhys_factor": {"HSE06": 12.0, "DD-r²SCAN": 14.0, "HISS": 18.0, "r²SCAN": 14.0}}, {"charge": -2, "net_spin_μB": 0, "structure_in_HSE06": "One B lies on a 4-fold site of Si, with 4 C at 1.76 to 1.80 Å. One B lies on a 4-fold site of Si, with 4 C at 1.76 to 1.80 Å. Those two atoms are 2.99 Å apart.", "relaxation_energy_eV": {"HSE06": 1.31, "DD-r²SCAN": 1.33, "HISS": 1.47, "r²SCAN": 1.18}, "phonon_energy_meV": {"HSE06": 77, "DD-r²SCAN": 75, "HISS": 77, "r²SCAN": 75}, "Huang_Rhys_factor": {"HSE06": 17.0, "DD-r²SCAN": 17.0, "HISS": 19.0, "r²SCAN": 15.0}}], "electron_capture": {"reaction": "B_Si–B_Si(-1) + e⁻ → B_Si–B_Si(-2)", "centre": "repulsive", "energy_released_eV": {"HSE06": 2.02, "DD-r²SCAN": 2.16, "HISS": 2.16, "r²SCAN": 1.79}, "Marcus's_barrier_eV": {"DD-r²SCAN": 0.33, "HISS": 0.18, "r²SCAN": 0.2}, "emitted_light_eV": {"HSE06": 0.71, "DD-r²SCAN": 0.84, "HISS": 0.69, "r²SCAN": 0.6}, "its_width_at_0_K_eV": {"HSE06": 0.53, "DD-r²SCAN": 0.52, "HISS": 0.52}, "absorbed_light_that_frees_the_carrier_eV": {"HSE06": 2.63, "DD-r²SCAN": 2.86, "HISS": 3.14}, "direct_multiphonon_cross_section_at_300_K_cm²": {"HSE06": 1.1e-18, "DD-r²SCAN": 3.1e-19, "HISS": 1e-18, "r²SCAN": 2.3e-18}, "its_range_among_the_hybrids_in_decades": 0.6, "in_HSE06": {"coupling_eV_per_u½Å": 0.1, "coupling_taken_at": "B_Si–B_Si(-1)", "Sommerfeld_factor_at_300_K": 0.014, "coefficient_at_300_K_cm³_per_s": 2.1e-11, "cross_section_cm²": {"150 K": 1.6e-19, "450 K": 3.5e-18}, "its_activation_energy_near_300_K_eV": 0.08}}, "hole_capture": {"reaction": "B_Si–B_Si(-2) + h⁺ → B_Si–B_Si(-1)", "centre": "attractive", "energy_released_eV": {"HSE06": 1.12, "DD-r²SCAN": 1.34, "HISS": 1.52, "r²SCAN": 0.82}, "barrier_rests_on_an_extended_curve_in": "r²SCAN", "barrier_on_the_curves_eV": {"HSE06": "not found, as the level stops moving", "DD-r²SCAN": "not found, as the level stops moving", "HISS": "not found, as the level stops moving", "r²SCAN": "0.0 to 0.1, by where the extension begins"}, "Marcus's_barrier_eV": {"DD-r²SCAN": 0.03, "HISS": 0.02, "r²SCAN": 0.0}, "emitted_light_eV": {"HSE06": 0.51, "DD-r²SCAN": 0.64, "HISS": 0.54}, "absorbed_light_that_frees_the_carrier_eV": {"HSE06": 2.43, "DD-r²SCAN": 2.67, "HISS": 2.99, "r²SCAN": 2.0}, "no_cross_section": "The curves give none."}, "agreement_between_methods": {"the_level_lies": {"in the gap's lower half": "HSE06, DD-r²SCAN, HISS and r²SCAN"}, "the_electron's_capture_is": {"inverted": "HSE06, DD-r²SCAN, HISS and r²SCAN"}, "the_hole's_capture_is": {"inverted": "HSE06, DD-r²SCAN, HISS and r²SCAN"}, "range_of_λ_among_the_hybrids_as_percent_of_its_mean": 25}, "atoms_in_HSE06": {"orbital_that_takes_the_carrier": "By Löwdin's projections at x = 0.5 and one k-point, which can make like atoms differ, it has 36% on C4 (mostly p), 12% on B2 (mostly p) and 7% on C7 (mostly p), and 5% on the half of the atoms that is furthest from the defect.", "bonds_and_near_distances_that_change_most_Å_from_-1_to_-2": ["C4–B2 2.505 → 1.767", "C2–B2 1.654 → 1.797", "C3–B2 1.658 → 1.777", "C1–B2 1.647 → 1.757", "C4–B1 1.671 → 1.766", "Si1–C3 1.922 → 1.879"], "columns": "atom | place at x = 0, in Å from the defect's middle | move to x = 1, in Å | moments at x = 0 and 1, in μB | Bader charges likewise", "nearest_atoms": ["B1 | 0.78 -1.51 -0.06 | -0.03 0.05 0.00 | 0.02 0.00 | 1.76 1.69", "B2 | -0.78 1.51 0.06 | 0.03 -0.39 -0.12 | 0.05 0.00 | 1.81 1.69", "C1 | 0.63 2.01 -0.63 | 0.03 -0.02 -0.02 | 0.03 0.00 | -2.73 -2.71", "C2 | -2.19 2.01 -0.63 | -0.02 -0.03 -0.02 | 0.02 0.00 | -2.73 -2.69", "C3 | -0.78 1.22 1.69 | 0.01 -0.05 0.03 | 0.03 0.00 | -2.72 -2.69", "C4 | -0.63 -0.87 -0.69 | -0.04 0.32 0.09 | 0.48 0.00 | -2.12 -2.48", "C5 | 2.19 -0.68 -0.65 | 0.00 0.01 0.00 | 0.01 0.00 | -2.69 -2.71", "C6 | 0.77 -1.50 1.71 | 0.00 0.00 0.01 | 0.01 0.00 | -2.69 -2.69", "C7 | 0.77 -3.20 -0.66 | -0.01 0.04 0.01 | 0.05 0.00 | -2.64 -2.69", "Si1 | -0.75 -0.59 2.35 | 0.00 -0.01 0.03 | 0.01 0.00 | 2.82 2.83", "Si2 | -2.27 -1.52 -0.05 | 0.04 0.06 -0.01 | 0.05 0.00 | 2.84 2.81"]}, "curves_in_HSE06": {"columns": "x | Q in u½Å | the cell's energy in eV above its own minimum, of B_Si–B_Si(-1) | of B_Si–B_Si(-2). Brackets mark a point that the curve leaves out, as one charge's electrons are changing their state there or before it, and a dash one that wasn't obtained.", "points": ["-1.37 | -2.74 | 2.600 | (5.256)", "-1.03 | -2.06 | 1.409 | 3.919", "-0.70 | -1.41 | 0.622 | 2.863", "-0.41 | -0.81 | 0.192 | 2.074", "0.00 | 0.00 | 0.000 | 1.222", "0.25 | 0.50 | 0.057 | 0.790", "0.50 | 1.00 | 0.198 | 0.419", "0.75 | 1.50 | 0.372 | 0.130", "1.00 | 2.00 | (0.528) | 0.000", "1.28 | 2.55 | (0.759) | 0.282", "1.39 | 2.78 | – | 0.638", "1.53 | 3.06 | – | 1.466", "1.66 | 3.31 | – | 2.683"]}, "host_crystal": {"primitive_cell_Å": ["3.0779 0.0000 0.0000", "-1.5390 2.6655 0.0000", "0.0000 0.0000 10.0772"], "supercell_matrix": [[0, 4, 0], [2, -1, -1], [-5, -2, 0]], "nearest_image_Å": 12.3, "means_over_directions_in_r²SCAN": {"optical_permittivity": 6.64, "static_permittivity": 10.0, "mean_longitudinal_optical_phonon_meV": 121}, "masses_of_one_band_and_valley_in_HSE06": {"electron": {"density_of_states": 0.35, "harmonic_mean": 0.34}, "hole": {"density_of_states": 1.6, "harmonic_mean": 0.68}}}, "notes_on_the_results": {"notes_with_values_in_HSE06_unless_they_name_another_method": ["In the search for starts this pair at -2 lay above its separated parts at every Fermi level, so there it isn't bound, and would last only while they can't move.", "In HSE06, DD-r²SCAN and HISS the level stops moving along the line before it reaches the valence band. An excited state, which an extended curve may follow, or other motions could still take it there, so this doesn't show that holes are captured slowly.", "In HSE06, DD-r²SCAN and HISS the carrier changes its orbital on the defect between the minima. The curves keep to one orbital, so barriers beyond that change are less sure.", "In r²SCAN the range of the hole's barrier includes an extension from a point at which two orbitals seem to mix, which tends to be too high.", "In r²SCAN the curves leave out one or more points at or between the minima, from where the energy or slope breaks from their trend, so barriers beyond that are less sure."]}, "run_times": ["HSE06 relaxation and search for lower electronic states in our DFT code, 3 runs (160 atoms): 19 to 24 s each on one H100.", "HSE06 in our DFT code: both charges' relaxations, the points of both curves, and the searches for lower electronic states (160 atoms): 170 s on one H100.", "HSE06 relaxation of the perfect supercell, and band edges in the primitive cell, in our DFT code (160 atoms): 12 s on one H200.", "HSE06 electron–phonon couplings with the band edges in our DFT code (160 atoms): 90 s on one H100.", "DD-r²SCAN in our DFT code: both charges' relaxations, the points of both curves, and the searches for lower electronic states (160 atoms): 198 s on one H100.", "DD-r²SCAN relaxation of the perfect supercell, and band edges in the primitive cell, in our DFT code (160 atoms): 15 s on one H100.", "HISS in our DFT code: both charges' relaxations, the points of both curves, and the searches for lower electronic states (160 atoms): 226 s on one H100.", "HISS relaxation of the perfect supercell, and band edges in the primitive cell, in our DFT code (160 atoms): 33 s on one H200.", "r²SCAN in our DFT code: both charges' relaxations, the points of both curves, and the searches for lower electronic states (160 atoms): 774 s on 32 vCPUs (AMD EPYC 9755).", "r²SCAN relaxation of the perfect supercell, and band edges in the primitive cell, in our DFT code (160 atoms): 17 s on 32 vCPUs (AMD EPYC)."]}